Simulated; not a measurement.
{"formula": "Mg6Ga5Al", "space_group": "Immm", "property": "orbital make-up of the electronic states", "method": {"name": "r²SCAN, with Löwdin's projections of the states", "program": "our DFT code", "known_error": "In our tests on 61 crystals, our DFT code and VASP agreed within 0.05 eV on a centre and 1 point on a share nine times in ten, but another choice of orbitals often changes a share by 10 to 60% of itself, and typically moves a centre by 0.1 eV, or by 0.3 for an early metal's d and 0.7 for a metal's p."}, "notes": ["Our DFT code projects the states on free atoms' orbitals, made orthogonal by Löwdin's method, and our own script averages over energy, so counts and shares are approximate.", "A shell's centre is the mean energy of the middle 80% of its filled states, over all its element's atoms, and its marks are the means around their 10% and 90% points. Its count includes its share of the bonds, so a formally empty shell has one too.", "Energies are from the Fermi level, and states are counted down to −17 eV. A shell may have gaps between its marks, so its centre is a mean and needn't be a level. Weight in a distant band can pull a mark far out, and the centre too.", "Densities of states are of both spins, and are converged to about 5%, except beside narrow peaks and in dips. Those at the Fermi level are averaged over about 0.1 eV, so beside a steep edge they take in its tail.", "The rest of the states lies in shells that aren't named, such as most elements' outer s, or in no orbital, as between the atoms. Most metals' empty p shells aren't projected on, so their neighbours' counts and shares take in part of that weight."], "values": {"filled_shells": {"Ga 4s": {"electrons_per_atom": 1.5, "centre_eV": -6.05, "lower_mark_eV": -9.1, "upper_mark_eV": -1.7}, "Ga 4p": {"electrons_per_atom": 2.8, "centre_eV": -3.07, "lower_mark_eV": -7.1, "upper_mark_eV": -0.6}, "Al 3p": {"electrons_per_atom": 2.7, "centre_eV": -3.34, "lower_mark_eV": -7.6, "upper_mark_eV": -0.7}}, "states_at_the_fermi_level_per_eV_per_atom": 0.31, "mean_states_per_eV_per_atom_in_ranges_from_the_fermi_level": {"−1.5 to 0 eV": 0.34, "−0.3 to 0 eV": 0.32, "0 to 0.3 eV": 0.32, "0 to 1.5 eV": 0.34}, "shares_at_the_fermi_level_percent": {"Ga 4p": 54, "Ga 4s": 11, "Al 3p": 10, "the rest": 26}, "states_at_the_fermi_level_per_eV_per_atom_of_its_element": {"Ga 4s": 0.08, "Ga 4p": 0.41, "Al 3p": 0.37}}, "structure": {"cell": {"a": 4.23, "b": 8.174, "c": 12.817}, "sites": [["Mg", "4g", 0, 0.2365, 0], ["Mg", "8l", 0, 0.2571, 0.3324], ["Ga", "2b", 0, 0.5, 0.5], ["Ga", "4i", 0, 0, 0.1741], ["Ga", "4j", 0.5, 0, 0.3457], ["Al", "2c", 0.5, 0.5, 0]], "relaxed_in": "r²SCAN", "starting_structure": "a calculated one from the Alexandria database"}, "ground_state": {"method": "r²SCAN", "program": "our DFT code", "energy_above_hull_meV_per_atom": 50, "magnetic_order": "none"}, "notes_on_the_results": {"notes": ["Within 1.5 eV of the Fermi level the density of states, per eV and atom and averaged over about 0.1 eV, is highest (0.38) at +1.20 eV. Within 1.5 eV of the Fermi level it is lowest (0.31) at −0.25 eV."]}, "run_times": {"this_property": ["Our DFT code, r²SCAN single point with density of states (12 atoms, 10×10×10 k-mesh, 18×18×18 k-mesh for the density of states): 81 s on 16 vCPUs (AMD EPYC)."]}}